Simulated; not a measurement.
{"fragment": "CH2CHCH2", "formula": "C3H5", "face": "Ir(211)", "about": "Part of a network of reactions for the thermal atomic layer deposition of Ir on itself. The slab was cut from the crystal at rev-vdW-DF2's lattice (a = 3.859 Å), and is 8.5 Å thick, with its lowest 50% of atoms held. It has (111) terraces three atoms wide, between (100) steps. In rev-vdW-DF2's tests of this slab with Cl, CO and an adatom, a finer k-mesh than the energies' moved an energy of adsorption by up to 0.008 eV (0.4%), a wider cell (where the site was the same) by 0.009 eV (0.5%), and more held layers by 0.02 eV (1.2%), where the percentages are of those energies' mean size.", "method": "Plane-wave PAW DFT. rev-vdW-DF2 made the structures and vibrations, from starts that learned potentials proposed, and r²SCAN+rVV10, optB88-vdW and RPBE are single points on those structures. optB88-vdW is close kin to rev-vdW-DF2, so their agreement shows little, and RPBE has no dispersion, so it binds large fragments too weakly. A star marks what is adsorbed. Each fragment is alone in its cell on a clean face, where a film that grows is crowded and rough. Energies are electronic, with no zero-point energy unless they say so. The slab is Ir72, with its lowest 36 atoms held, in a cell of 1.09 nm² by 25 Å, with a dipole correction. Its k-mesh is 2×2 shifted for structures and 3×3 shifted for energies, which are extrapolated from a Gaussian smearing of 0.2 eV. Each energy had a search for lower electronic states. rev-vdW-DF2's also tested for a magnet, and the other methods have spin only where it found one. Free molecules and solids were relaxed in rev-vdW-DF2 too, in cells and meshes of their own, and each method has one cutoff for them and the slab. Atoms count as bonded within 1.22 times the sum of their covalent radii plus 0.1 Å, and hollows of different stacking aren't told apart. Wavenumbers are with the slab held still, so by the reduced mass the stretch of a bond to one of its atoms is too low, by up to about half where that atom is much the lighter.", "search": "The learned potential PET-MAD relaxed 112 starts, which were made by docking it at random sites. It then tried 64 changes to the lowest. Another learned potential relaxed 144 more starts. DFT relaxed 2 of the proposed structures.", "known_errors": ["Against 9 binding energies of H, O and small molecules on Ru, Rh and Ir, derived from measurements, the mean absolute error was 0.33 eV (29% of the mean size) in rev-vdW-DF2, 0.49 (43%) in r²SCAN+rVV10, 0.33 (29%) in optB88-vdW and 0.29 (25%) in RPBE. In rev-vdW-DF2, all of them were too strong. RPBE's error is mostly that of NH₃ and two alkanes, which it binds too weakly or not at all. In rev-vdW-DF2, 7 differences between them of over 0.2 eV (0.61 on average) were 25% off, and 100% had the right sign. So rev-vdW-DF2 missed our pass mark (0.2 eV and 25%, with differences under 50% off and 85% right in sign). Trends between faces are barely tested. No measured case had a halogen, a precursor or a large ligand, or was on Mo or a compound.", "A random 75 early fragments were searched again, about three times as hard and from another seed. In rev-vdW-DF2 that found a state over 0.1 eV lower (3% of a mean formation energy) in 6 of them, by at most 0.8 eV. The larger ones among them had had about 50 to 65 starts on PET-MAD, where later ones have 112."], "first_starts_that_became_something_else_on_PET-MAD": {"CH2CCH2* + H*": 1}, "formation_energy_eV": {"reaction": "3 CH4(g) → CH2CHCH2* + 3.5 H2(g)", "rev-vdW-DF2": 0.79, "r²SCAN+rVV10": 0.83, "optB88-vdW": 0.83, "RPBE": 1.87, "range": "1.08 eV, 100% of their mean size (0.04 eV without RPBE)", "signs": "agree"}, "in_rev-vdW-DF2": {"bonded": "C to 1 Ir (×2); C to 2 Ir", "bonds_to_the_slab_Å": {"C1–Ir(s)": [2.11], "C4–Ir(s)": [2.48, 2.49], "C6–Ir(s)": [2.11]}, "own_bonds_Å": {"C1–H2": 1.09, "C1–H3": 1.1, "C1–C4": 1.45, "C4–H5": 1.09, "C4–C6": 1.45, "C6–H7": 1.1, "C6–H8": 1.09}, "bader_charge_e": -0.07, "bader_charges_e": {"C1": -0.11, "H2": 0.05, "H3": 0.05, "C4": -0.09, "H5": 0.06, "C6": -0.11, "H7": 0.05, "H8": 0.05}, "work_function_eV": {"clean": 5.53, "with_it": 4.86}, "d_band_centre_of_the_bonded_atoms_when_clean_eV": -1.9, "largest_move_of_a_slab_atom_Å": 0.07, "wavenumbers_cm-1": "83 86 113 295 395 455 523 725 727 891 928 939 948 981 1168 1176 1352 1415 1426 2989 2990 3056 3069 3080", "poses_and_their_eV_above_it_on_the_structures_mesh": [["C to 1 Ir (×2); C to 2 Ir", 0.0], ["C to 1 Ir (×3)", 0.03]], "structure_Å": "C1 0.00 0.00 1.97; H2 -0.87 0.21 2.60; H3 0.70 0.84 1.89; C4 0.57 -1.32 2.10; H5 -0.06 -2.10 2.53; C6 1.99 -1.62 1.97; H7 2.66 -0.76 1.89; H8 2.37 -2.43 2.60; Ir(s) -0.65 -0.61 0.06; Ir(s) 1.52 -2.38 0.06"}, "run_times": ["a search for a fragment's poses with the learned potential PET-MAD (80 atoms): 439 s on 16 vCPUs (AMD EPYC).", "relaxations with a learned potential, and not DFT (80 atoms): 22 s on one shared H100.", "rev-vdW-DF2 relaxation of a slab, 3 runs (72 to 80 atoms): 37 to 196 s each on 16 vCPUs (AMD EPYC).", "rev-vdW-DF2 single point on a slab, with a search for lower electronic states, 4 runs (72 to 80 atoms): 23 to 472 s each on 16 vCPUs (AMD EPYC, Intel Xeon).", "r²SCAN+rVV10 single point on a slab, with a search for lower electronic states, 2 runs (72 to 80 atoms): 120 to 162 s each on 16 vCPUs (AMD EPYC).", "optB88-vdW single point on a slab, with a search for lower electronic states, 2 runs (72 to 80 atoms): 48 to 242 s each on 16 vCPUs (AMD EPYC, Intel Xeon).", "RPBE single point on a slab, with a search for lower electronic states, 2 runs (72 to 80 atoms): 37 to 129 s each on 16 vCPUs (AMD EPYC, Intel Xeon).", "rev-vdW-DF2 force constants of an adsorbate by finite differences in the DFT code, 2 runs (80 atoms): 419 to 819 s each on 16 vCPUs (AMD EPYC, Intel Xeon)."]}